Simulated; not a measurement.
{"series": "Ions by the loss of NMe2 from M(NH2)2(NMe2), in the gas", "what_changes": "the central atom, M", "about": "These values are gathered from the members' own records, and the series may have further members that aren't given here. A pair of members is compared in the methods that have both. The methods disagree on it if two put it in opposite orders, each by more than any stated margin, and it's otherwise too close to tell if one is within that margin. Signs are counted likewise. A percentage is null where the mean size is within the margin. Agreement between methods doesn't show that they're right.", "quantities": [{"quantity": "the threshold at 0 K of dissociative attachment, with the electron on what is lost, in eV", "methods_and_checks": ["A threshold is the least energy that an electron has to bring for the parts at rest, with no barrier or resonance calculated, and a negative one means that the step gives out energy. Single points in PySCF, in a triple-zeta basis with diffuse functions (quadruple zeta for CCSD(T)), on ωB97X-D3(BJ) structures, with a shared spin–orbit shift and, unless the value is vertical, zero-point energy. A member may never have been made. Each ion has the lowest form that any start reached. Other isomers weren't searched for, and may lie lower. Thresholds of attachment aren't checked against measurements."], "members": [{"member": "e⁻ + Ti(NH2)2(NMe2) → Ti(NH2)2 + NMe2⁻", "ωB97M-V": 3.07, "PBE0-D3(BJ)": 3.09, "r²SCAN-D4": 3.11, "B2GP-PLYP-D3(BJ)": 3.2, "CCSD(T)": 3.35}, {"member": "e⁻ + Zr(NH2)2(NMe2) → Zr(NH2)2 + NMe2⁻", "note": "The methods disagree on the spin of Zr(NH2)2: the triplet is lower in PBE0-D3(BJ) and r²SCAN-D4, by up to 0.05 eV. The relaxed Zr(NH2)2 is taken as the singlet in every method. In ωB97M-V, Zr(NH2)2 is a mixture of spins (⟨S²⟩ is 0.58, against 0.00 for a pure singlet), and no energy is corrected for that.", "ωB97M-V": 3.49, "PBE0-D3(BJ)": 3.55, "r²SCAN-D4": 3.49, "B2GP-PLYP-D3(BJ)": 3.69, "CCSD(T)": 3.6}, {"member": "e⁻ + Hf(NH2)2(NMe2) → Hf(NH2)2 + NMe2⁻", "ωB97M-V": 3.23, "PBE0-D3(BJ)": 3.46, "r²SCAN-D4": 3.71, "B2GP-PLYP-D3(BJ)": 3.4, "CCSD(T)": 3.22}], "agreement": {"margin": 0.05, "all methods": {"on_each_member's_sign": {"agree": 3, "disagree": 0}, "on_each_pair's_order": {"agree": 1, "disagree": 2}}, "PBE0-D3(BJ) against ωB97M-V": {"on_each_member's_sign": {"agree": 3, "disagree": 0}, "on_each_pair's_order": {"agree": 3, "disagree": 0}, "mean_difference": 0.103, "mean_absolute_difference_as_percent_of_the_mean_size": 3.2, "mean_absolute_difference_in_changes_between_members_as_percent_of_their_mean_size": 50.0}, "r²SCAN-D4 against ωB97M-V": {"on_each_member's_sign": {"agree": 3, "disagree": 0}, "on_each_pair's_order": {"agree": 2, "disagree": 1}, "mean_difference": 0.173, "mean_absolute_difference_as_percent_of_the_mean_size": 5.3, "mean_absolute_difference_in_changes_between_members_as_percent_of_their_mean_size": 114.3}, "B2GP-PLYP-D3(BJ) against ωB97M-V": {"on_each_member's_sign": {"agree": 3, "disagree": 0}, "on_each_pair's_order": {"agree": 3, "disagree": 0}, "mean_difference": 0.167, "mean_absolute_difference_as_percent_of_the_mean_size": 5.1, "mean_absolute_difference_in_changes_between_members_as_percent_of_their_mean_size": 16.7}, "CCSD(T) against ωB97M-V": {"on_each_member's_sign": {"agree": 3, "disagree": 0}, "on_each_pair's_order": {"agree": 2, "disagree": 1}, "mean_difference": 0.127, "mean_absolute_difference_as_percent_of_the_mean_size": 4.1, "mean_absolute_difference_in_changes_between_members_as_percent_of_their_mean_size": 69.0}}}, {"quantity": "the threshold at 0 K of dissociative ionisation, in eV", "methods_and_checks": ["A threshold is the least energy that an electron has to bring for the parts at rest, with no barrier or resonance calculated, and a negative one means that the step gives out energy. Single points in PySCF, in a triple-zeta basis with diffuse functions (quadruple zeta for CCSD(T)), on ωB97X-D3(BJ) structures, with a shared spin–orbit shift and, unless the value is vertical, zero-point energy. A member may never have been made. Each ion has the lowest form that any start reached. Other isomers weren't searched for, and may lie lower. The check that follows covers only the members that are marked as within it. On 16 measured thresholds of dissociative ionisation (of halomethanes, three hydrides and three carbonyls), ωB97M-V is off by a mean of 0.25 eV (2.1%), which passes the limit of 3% that was set beforehand, as do its trends."], "members": [{"member": "e⁻ + Ti(NH2)2(NMe2) → Ti(NH2)2⁺ + NMe2 + 2 e⁻", "note": "ωB97M-V is 0.39 eV from CCSD(T) for this value, so the main value is unsure.", "ωB97M-V": 9.86, "PBE0-D3(BJ)": 9.83, "r²SCAN-D4": 9.87, "B2GP-PLYP-D3(BJ)": 10.01, "CCSD(T)": 10.25}, {"member": "e⁻ + Zr(NH2)2(NMe2) → Zr(NH2)2⁺ + NMe2 + 2 e⁻", "ωB97M-V": 9.93, "PBE0-D3(BJ)": 9.87, "r²SCAN-D4": 9.81, "B2GP-PLYP-D3(BJ)": 10.06, "CCSD(T)": 10.16}, {"member": "e⁻ + Hf(NH2)2(NMe2) → Hf(NH2)2⁺ + NMe2 + 2 e⁻", "ωB97M-V": 10.06, "PBE0-D3(BJ)": 9.95, "r²SCAN-D4": 9.99, "B2GP-PLYP-D3(BJ)": 10.12, "CCSD(T)": 10.21}], "agreement": {"margin": 0.05, "all methods": {"on_each_member's_sign": {"agree": 3, "disagree": 0}, "on_each_pair's_order": {"agree": 0, "disagree": 1, "too_close_to_tell": 2}}, "PBE0-D3(BJ) against ωB97M-V": {"on_each_member's_sign": {"agree": 3, "disagree": 0}, "on_each_pair's_order": {"agree": 2, "disagree": 0, "too_close_to_tell": 1}, "mean_difference": -0.0667, "mean_absolute_difference_as_percent_of_the_mean_size": 0.7, "mean_absolute_difference_in_changes_between_members_as_percent_of_their_mean_size": 40.0}, "r²SCAN-D4 against ωB97M-V": {"on_each_member's_sign": {"agree": 3, "disagree": 0}, "on_each_pair's_order": {"agree": 2, "disagree": 1}, "mean_difference": -0.06, "mean_absolute_difference_as_percent_of_the_mean_size": 0.7, "mean_absolute_difference_in_changes_between_members_as_percent_of_their_mean_size": 65.0}, "B2GP-PLYP-D3(BJ) against ωB97M-V": {"on_each_member's_sign": {"agree": 3, "disagree": 0}, "on_each_pair's_order": {"agree": 2, "disagree": 0, "too_close_to_tell": 1}, "mean_difference": 0.113, "mean_absolute_difference_as_percent_of_the_mean_size": 1.1, "mean_absolute_difference_in_changes_between_members_as_percent_of_their_mean_size": 45.0}, "CCSD(T) against ωB97M-V": {"on_each_member's_sign": {"agree": 3, "disagree": 0}, "on_each_pair's_order": {"agree": 0, "disagree": 1, "too_close_to_tell": 2}, "mean_difference": 0.257, "mean_absolute_difference_as_percent_of_the_mean_size": 2.6, "mean_absolute_difference_in_changes_between_members_as_percent_of_their_mean_size": 120.0}}}, {"quantity": "the threshold at 0 K of dissociative attachment, with the electron on what remains, in eV", "methods_and_checks": ["A threshold is the least energy that an electron has to bring for the parts at rest, with no barrier or resonance calculated, and a negative one means that the step gives out energy. Single points in PySCF, in a triple-zeta basis with diffuse functions (quadruple zeta for CCSD(T)), on ωB97X-D3(BJ) structures, with a shared spin–orbit shift and, unless the value is vertical, zero-point energy. A member may never have been made. Each ion has the lowest form that any start reached. Other isomers weren't searched for, and may lie lower. Thresholds of attachment aren't checked against measurements."], "members": [{"member": "e⁻ + Ti(NH2)2(NMe2) → Ti(NH2)2⁻ + NMe2", "note": "In the reference determinant of CCSD(T), Ti(NH2)2⁻ is a mixture of spins (⟨S²⟩ is 1.18, against 0.75 for a pure doublet), which makes CCSD(T) and B2GP-PLYP-D3(BJ) less sure.", "ωB97M-V": 3.11, "PBE0-D3(BJ)": 3.17, "r²SCAN-D4": 3.24, "B2GP-PLYP-D3(BJ)": 3.37, "CCSD(T)": 3.33}, {"member": "e⁻ + Zr(NH2)2(NMe2) → Zr(NH2)2⁻ + NMe2", "note": "In the reference determinant of B2GP-PLYP-D3(BJ), Zr(NH2)2⁻ is a mixture of spins (⟨S²⟩ is 0.95, against 0.75 for a pure doublet), which makes B2GP-PLYP-D3(BJ) less sure.", "ωB97M-V": 3.46, "PBE0-D3(BJ)": 3.5, "r²SCAN-D4": 3.48, "B2GP-PLYP-D3(BJ)": 3.64, "CCSD(T)": 3.49}, {"member": "e⁻ + Hf(NH2)2(NMe2) → Hf(NH2)2⁻ + NMe2", "ωB97M-V": 3.66, "PBE0-D3(BJ)": 3.64, "r²SCAN-D4": 3.68, "B2GP-PLYP-D3(BJ)": 3.78, "CCSD(T)": 3.62}], "agreement": {"margin": 0.05, "all methods": {"on_each_member's_sign": {"agree": 3, "disagree": 0}, "on_each_pair's_order": {"agree": 3, "disagree": 0}}, "PBE0-D3(BJ) against ωB97M-V": {"on_each_member's_sign": {"agree": 3, "disagree": 0}, "on_each_pair's_order": {"agree": 3, "disagree": 0}, "mean_difference": 0.0267, "mean_absolute_difference_as_percent_of_the_mean_size": 1.2, "mean_absolute_difference_in_changes_between_members_as_percent_of_their_mean_size": 14.5}, "r²SCAN-D4 against ωB97M-V": {"on_each_member's_sign": {"agree": 3, "disagree": 0}, "on_each_pair's_order": {"agree": 3, "disagree": 0}, "mean_difference": 0.0567, "mean_absolute_difference_as_percent_of_the_mean_size": 1.7, "mean_absolute_difference_in_changes_between_members_as_percent_of_their_mean_size": 20.0}, "B2GP-PLYP-D3(BJ) against ωB97M-V": {"on_each_member's_sign": {"agree": 3, "disagree": 0}, "on_each_pair's_order": {"agree": 3, "disagree": 0}, "mean_difference": 0.187, "mean_absolute_difference_as_percent_of_the_mean_size": 5.5, "mean_absolute_difference_in_changes_between_members_as_percent_of_their_mean_size": 25.5}, "CCSD(T) against ωB97M-V": {"on_each_member's_sign": {"agree": 3, "disagree": 0}, "on_each_pair's_order": {"agree": 3, "disagree": 0}, "mean_difference": 0.07, "mean_absolute_difference_as_percent_of_the_mean_size": 2.8, "mean_absolute_difference_in_changes_between_members_as_percent_of_their_mean_size": 47.3}}}]}